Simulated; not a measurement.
{"formula": "Ca3Ni7Zn2", "space_group": "R-3m", "property": "orbital make-up of the electronic states", "method": {"name": "r²SCAN, with Löwdin's projections of the states", "program": "our DFT code", "known_error": "In our tests on 61 crystals, our DFT code and VASP agreed within 0.05 eV on a centre and 1 point on a share nine times in ten, but another choice of orbitals often changes a share by 10 to 60% of itself, and typically moves a centre by 0.1 eV, or by 0.3 for an early metal's d and 0.7 for a metal's p."}, "notes": ["Our DFT code projects the states on free atoms' orbitals, made orthogonal by Löwdin's method, and our own script averages over energy, so counts and shares are approximate.", "A shell's centre is the mean energy of the middle 80% of its filled states, over all its element's atoms, and its marks are the means around their 10% and 90% points. Its count includes its share of the bonds, so a formally empty shell has one too.", "In our tests against measurement (in arXiv:1505.05245 and arXiv:2007.11150), r²SCAN put the d states of Zn and Cd 1.6 to 3.2 eV too high.", "Energies are from the Fermi level, and states are counted down to −12 eV, or −17 for Zn 3d. A shell may have gaps between its marks, so its centre is a mean and needn't be a level. Weight in a distant band can pull a mark far out, and the centre too.", "Densities of states are of both spins, and are converged to about 5%, except beside narrow peaks and in dips. Those at the Fermi level are averaged over about 0.1 eV, so beside a steep edge they take in its tail.", "The rest of the states lies in shells that aren't named, such as most elements' outer s, or in no orbital, as between the atoms. Most metals' empty p shells aren't projected on, so their neighbours' counts and shares take in part of that weight.", "The empty d shell of Ca is projected on for the shares, and not for the counts.", "The d shell of Ca is wide enough to take in part of the neighbours' states, so its weight at the Fermi level can be too high."], "values": {"filled_shells": {"Ni 3d": {"electrons_per_atom": 9.0, "centre_eV": -1.61, "lower_mark_eV": -2.8, "upper_mark_eV": -0.6}, "Zn 3d": {"electrons_per_atom": 10.0, "centre_eV": -7.45, "lower_mark_eV": -7.6, "upper_mark_eV": -7.1}}, "states_at_the_fermi_level_per_eV_per_atom": 0.72, "mean_states_per_eV_per_atom_in_ranges_from_the_fermi_level": {"−1.5 to 0 eV": 1.77, "−0.3 to 0 eV": 0.9, "0 to 0.3 eV": 0.54, "0 to 1.5 eV": 0.48}, "shares_at_the_fermi_level_percent": {"Ni 3d": 70, "Ca 3d": 7, "the rest": 22}, "states_at_the_fermi_level_per_eV_per_atom_of_its_element": {"Ca 3d": 0.21, "Ni 3d": 0.87, "Zn 3d": 0.012}}, "structure": {"cell": {"a": 5.072, "c": 23.856}, "sites": [["Ca", "3a", 0, 0, 0], ["Ca", "6c", 0, 0, 0.1405], ["Ni", "3b", 0, 0, 0.5], ["Ni", "18h", 0.165, 0.835, 0.4156], ["Zn", "6c", 0, 0, 0.3328]], "relaxed_in": "r²SCAN", "starting_structure": "a calculated one from the Alexandria database"}, "ground_state": {"method": "r²SCAN", "program": "our DFT code", "energy_above_hull_meV_per_atom": 0, "magnetic_order": "none"}, "repeats": [{"of": "the analysis of the shells", "report": ["Our own script projected VASP's r²SCAN states of our DFT code's structure on free atoms' orbitals, made orthogonal by Löwdin's method, so counts and shares are approximate.", "Filled states per atom, of the shells that this analysis covers, with their centre, and in brackets their mean energies around the 10% and the 90% mark: Ni 3d, 9.0 electrons at −1.61 eV (−2.82 to −0.58); Zn 3d, 10.0 electrons at −7.46 eV (−7.63 to −7.09).", "Energies are from the Fermi level, and states are counted down to −12 eV, or −17 for Zn 3d. A shell may have gaps between its marks, and a little weight in a distant band can pull either one far out."]}, {"of": "the analysis of the Fermi level", "report": ["Our own script projected VASP's r²SCAN states of our DFT code's structure on free atoms' orbitals, made orthogonal by Löwdin's method, so counts and shares are approximate.", "States at the Fermi level, per eV and per atom of each element: Ca 3d 0.213, Ni 3d 0.875 and Zn 3d 0.011. So the states there are 7% Ca 3d, 70% Ni 3d and 22% in other orbitals. The d shell of Ca is wide enough to take in part of its neighbours' states, so its share can be too high.", "All the states, of both spins, per eV and atom: 0.724 at the Fermi level. Below it they average 0.905 over 0.3 eV and 1.771 over 1.5 eV, and above it 0.534 and 0.481.", "Within 1.5 eV of the Fermi level, and averaged over about 0.1 eV, that density is highest (3.16) at −0.85 eV, and stays above half of that from −2.28 to −0.63 eV, which reaches beyond those 1.5 eV. It is lowest (0.40) at +0.55 eV."]}], "notes_on_the_results": {"notes": ["Within 1.5 eV of the Fermi level the density of states, per eV and atom and averaged over about 0.1 eV, is highest (3.15) at −0.85 eV. It stays above half of that from −2.33 to −0.63 eV, which reaches beyond those 1.5 eV. Within 1.5 eV of the Fermi level it is lowest (0.40) at +0.55 eV."]}, "run_times": {"this_property": ["Our DFT code, r²SCAN single point with density of states, 2 runs (12 atoms, 8×8×8 k-mesh, 15×15×15 k-mesh for the density of states): 35 to 44 s each on 16 vCPUs (AMD EPYC).", "Of these, the runs added for the analysis of the shells (methods run: r²SCAN) used 9.3 vCPU-minutes.", "Of these, the runs added for the analysis of the Fermi level (methods run: r²SCAN) used 12 vCPU-minutes.", "A calculation may also rest on runs that weren't added for it."]}}